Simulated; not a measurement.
{"formula": "C14H10HgN6S2", "space_group": "C2/c", "property": "orbital make-up of the electronic states", "method": {"name": "r²SCAN+rVV10, with Löwdin's projections of the states", "program": "our DFT code", "known_error": "In our tests on 61 crystals, our DFT code and VASP agreed within 0.05 eV on a centre and 1 point on a share nine times in ten, but another choice of orbitals often changes a share by 10 to 60% of itself, and typically moves a centre by 0.1 eV, or by 0.3 for an early metal's d and 0.7 for a metal's p."}, "notes": ["Our DFT code projects the states on free atoms' orbitals, made orthogonal by Löwdin's method, and our own script averages over energy, so counts and shares are approximate.", "A shell's centre is the mean energy of the middle 80% of its filled states, over all its element's atoms, and its marks are the means around their 10% and 90% points. Its count includes its share of the bonds, so a formally empty shell has one too.", "What a shell has below the lowest energy that is counted, as in the 2s bands of N, O and F, is left out, so its count can be short.", "Energies are from the valence-band top, and states are counted down to −12 eV, or −17 for Hg 5d. A shell may have gaps between its marks, so its centre is a mean and needn't be a level. Weight in a distant band can pull a mark far out, and the centre too.", "The shares of the highest filled and the lowest empty state are means over any states that are degenerate with them. Those within 0.3 eV can differ, since a flatter band nearby can outweigh that state.", "The rest of the states lies in shells that aren't named, such as most elements' outer s, or in no orbital, as between the atoms. Most metals' empty p shells aren't projected on, so their neighbours' counts and shares take in part of that weight.", "These states are calculated without spin–orbit coupling, which would split Hg 5d.", "The remaining notes are on the crystal's structure and ground state.", "The gap in r²SCAN+rVV10 is typically 20 to 30% too narrow, by our tests."], "values": {"filled_shells": {"Hg 5d": {"electrons_per_atom": 9.9, "centre_eV": -5.62, "lower_mark_eV": -6.9, "upper_mark_eV": -4.0}, "C 2p": {"electrons_per_atom": 2.7, "centre_eV": -4.65, "lower_mark_eV": -9.1, "upper_mark_eV": -1.1}, "N 2p": {"electrons_per_atom": 3.5, "centre_eV": -3.26, "lower_mark_eV": -7.7, "upper_mark_eV": -0.3}, "H 1s": {"electrons_per_atom": 0.7, "centre_eV": -5.73, "lower_mark_eV": -9.7, "upper_mark_eV": -2.5}, "S 3p": {"electrons_per_atom": 4.3, "centre_eV": -2.47, "lower_mark_eV": -6.7, "upper_mark_eV": -0.2}}, "shares_within_0.3_eV_of_the_valence_band_top_percent": {"N 2p": 44, "S 3p": 37, "C 2p": 6, "H 1s": 3, "Hg 5d": 2, "the rest": 8}, "shares_within_0.3_eV_of_the_conduction_band_bottom_percent": {"C 2p": 66, "N 2p": 30, "the rest": 3}, "shares_of_the_highest_filled_state_percent": {"N 2p": 53, "S 3p": 23, "C 2p": 6, "H 1s": 4, "Hg 5d": 2, "the rest": 11}, "shares_of_the_lowest_empty_state_percent": {"C 2p": 64, "N 2p": 30, "the rest": 5}}, "structure": {"cell": {"a": 14.257, "b": 6.982, "c": 16.333, "beta": 96.61}, "sites": [["Hg", "4e", 0, 0.008, 0.25], ["C", "8f", 0.0366, 0.4325, 0.6113], ["C", "8f", 0.041, 0.396, 0.1536], ["C", "8f", 0.0501, 0.3731, 0.9294], ["C", "8f", 0.0593, 0.1966, 0.9772], ["C", "8f", 0.1171, 0.3367, 0.3831], ["C", "8f", 0.1282, 0.4928, 0.9266], ["C", "8f", 0.2072, 0.0891, 0.8228], ["N", "8f", 0.0101, 0.0778, 0.5257], ["N", "8f", 0.0341, 0.2822, 0.3433], ["N", "8f", 0.2421, 0.1045, 0.8908], ["H", "8f", 0.0998, 0.3489, 0.6083], ["H", "8f", 0.1072, 0.3456, 0.1856], ["H", "8f", 0.1256, 0.1699, 0.0159], ["H", "8f", 0.176, 0.2399, 0.3804], ["H", "8f", 0.1961, 0.4537, 0.9588], ["S", "8f", 0.1619, 0.0666, 0.7249]], "relaxed_in": "r²SCAN+rVV10", "starting_structure": "a measured one from the Crystallography Open Database"}, "ground_state": {"method": "r²SCAN+rVV10", "program": "our DFT code", "energy_above_hull_meV_per_atom": 309, "magnetic_order": "none"}, "run_times": {"this_property": ["Our DFT code, r²SCAN+rVV10 single point with density of states (66 atoms, 48 k-points, 324-point k-mesh for the density of states): 2.7 min on 16 vCPUs (AMD EPYC)."]}}